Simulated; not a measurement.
{"material": "amorphous Nb₀.₇Ta₀.₃O₂.₁₄N₀.₂₄ on 4H-SiC", "family": "amorphous insulators on GaN and silicon carbide", "design": {"channel": "4H-SiC", "host": "Nb", "guest": "Ta", "share": 0.3, "nitrogen": 0.1}, "what": "one periodic stack of amorphous Nb₀.₇Ta₀.₃O₂.₁₄N₀.₂₄ and 4H-SiC(0001), with two interfaces", "formula": "Nb19Ta8C120H24N7O69Si120", "method": "Quenched from the melt with the learned potential PET-MAD, and partly relaxed in r²SCAN with the channel's inner planes held. The barriers use this stack's line-up, HSE06 edges for the channel, and dielectric-dependent PBE0 edges for the vibrating glass. The channel is two mirrored halves, whose backs are capped with hydrogen and face each other across a gap.", "check_against_measurements": {"summary": "Barriers for holes were compared with 18 photoemission values from three groups, mostly of simple oxides on GaN. A change of insulator within one group's values was 0.63 eV off, against 1.03 eV for predicting no change, but among the metal oxides alone it was hardly better than predicting no change. Barriers for electrons failed the same check (1.6 eV off, no better than no change), and oxynitrides, the interface's own dipole and the other properties are unchecked.", "properties": {"barrier for holes": {"bar": "missed, with an error in a change of 0.63 eV, where 0.5 was allowed and predicting no change gives 1.03", "least_change_taken_as_resolved": "0.65 eV"}}, "failed": {"barrier for electrons": "an error in a change of 1.63 eV, against a bar of 0.50 and 1.60 for predicting no change"}}, "known_limit": "Against 12 measured cases on GaN and SiC, ten of this method's conduction edges were within about 0.8 eV, as often high as low. MgO's was about 3 eV too low, and that of an oxide of Al and Ti 1.5 eV too high. So a change in the barrier for electrons between insulators was no better than predicting none.", "caveats": ["By our own rule, a cell is partly crystallised if its cations' strongest Bragg peak is over half a perfect crystal's. Glassy ones have 0.15 to 0.4 of it, and some lie between.", "The hybrid's gaps of these glasses can miss those of real films by about 2 eV either way. Silica's is 9.9 eV against a measured 8.9 (Afanas'ev and Stesmans, 2000), and MgO's barriers on GaN are 2.3 eV for holes and 0.1 for electrons, against a measured 1.2 and 2.8 (Supardan and colleagues, 2019)."], "quench_ps": 13.8, "partly_crystallised": false, "strongest_bragg_peak_of_the_cations": 0.372, "barriers_ev": {"electrons": -0.561, "holes": 1.872}, "r2scan_gap_at_one_k_point_ev": 1.234, "largest_force_left_ev_angstrom": 0.202, "structure_from_learned_potential": {"lattice_angstrom": [[9.228, 5.328, 0.0], [-9.228, 5.328, 0.0], [0.0, 0.0, 46.879]], "sites_fractional": [["Si", 0.9974, 0.506, 0.5856], ["Si", 0.1621, 0.834, 0.5862], ["Si", 0.9929, 0.0044, 0.5866], ["Si", 0.1612, 0.3348, 0.5837], ["Si", 0.3327, 0.6669, 0.5848], ["Si", 0.3338, 0.1695, 0.5858], ["Si", 0.4949, 0.5003, 0.5842], ["Si", 0.6654, 0.8342, 0.5859], ["Si", 0.5006, 0.0009, 0.5856], ["Si", 0.6631, 0.3346, 0.5843], ["Si", 0.8253, 0.6642, 0.582], ["Si", 0.8304, 0.1746, 0.5835], ["C", 0.1664, 0.67, 0.572], ["C", 0.3307, 0.0002, 0.573], ["C", 0.1643, 0.1672, 0.5727], ["C", 0.3298, 0.4998, 0.5706], ["C", 0.4985, 0.8336, 0.572], ["C", 0.4975, 0.3353, 0.5711], ["C", 0.6605, 0.6663, 0.5707], ["C", 0.8297, 0.0041, 0.5715], ["C", 0.662, 0.1686, 0.5703], ["C", 0.83, 0.4992, 0.5704], ["C", 0.996, 0.8362, 0.5721], ["C", 0.9988, 0.3391, 0.571], ["Si", 0.1667, 0.6674, 0.5314], ["Si", 0.3328, 0.9998, 0.5318], ["Si", 0.1661, 0.1664, 0.5315], ["Si", 0.3328, 0.5, 0.5307], ["Si", 0.4999, 0.8336, 0.5314], ["Si", 0.4996, 0.3336, 0.5309], ["Si", 0.6651, 0.6665, 0.5307], ["Si", 0.8326, 0.0005, 0.5313], ["Si", 0.6656, 0.1668, 0.5307], ["Si", 0.8328, 0.4992, 0.5306], ["Si", 0.9997, 0.8345, 0.5314], ["Si", 0.9999, 0.3348, 0.5308], ["C", 0.1667, 0.5, 0.5176], ["C", 0.3333, 0.8333, 0.5176], ["C", 0.1667, 1.0, 0.5176], ["C", 0.3333, 0.3333, 0.5176], ["C", 0.5, 0.6667, 0.5176], ["C", 0.5, 0.1667, 0.5176], ["C", 0.6667, 0.5, 0.5176], ["C", 0.8333, 0.8333, 0.5176], ["C", 0.6667, 1.0, 0.5176], ["C", 0.8333, 0.3333, 0.5176], ["C", 0.0, 0.6667, 0.5176], ["C", 0.0, 0.1667, 0.5176], ["Si", 0.1667, 0.5, 0.4772], ["Si", 0.3333, 0.8333, 0.4772], ["Si", 0.1667, 1.0, 0.4772], ["Si", 0.3333, 0.3333, 0.4772], ["Si", 0.5, 0.6667, 0.4772], ["Si", 0.5, 0.1667, 0.4772], ["Si", 0.6667, 0.5, 0.4772], ["Si", 0.8333, 0.8333, 0.4772], ["Si", 0.6667, 1.0, 0.4772], ["Si", 0.8333, 0.3333, 0.4772], ["Si", 0.0, 0.6667, 0.4772], ["Si", 0.0, 0.1667, 0.4772], ["C", 0.1667, 0.6667, 0.4637], ["C", 0.3333, 0.0, 0.4637], ["C", 0.1667, 0.1667, 0.4637], ["C", 0.3333, 0.5, 0.4637], ["C", 0.5, 0.8333, 0.4637], ["C", 0.5, 0.3333, 0.4637], ["C", 0.6667, 0.6667, 0.4637], ["C", 0.8333, 0.0, 0.4637], ["C", 0.6667, 0.1667, 0.4637], ["C", 0.8333, 0.5, 0.4637], ["C", 0.0, 0.8333, 0.4637], ["C", 0.0, 0.3333, 0.4637], ["Si", 0.1667, 0.6667, 0.4234], ["Si", 0.3333, 0.0, 0.4234], ["Si", 0.1667, 0.1667, 0.4234], ["Si", 0.3333, 0.5, 0.4234], ["Si", 0.5, 0.8333, 0.4234], ["Si", 0.5, 0.3333, 0.4234], ["Si", 0.6667, 0.6667, 0.4234], ["Si", 0.8333, 0.0, 0.4234], ["Si", 0.6667, 0.1667, 0.4234], ["Si", 0.8333, 0.5, 0.4234], ["Si", 0.0, 0.8333, 0.4234], ["Si", 0.0, 0.3333, 0.4234], ["C", 1.0, 0.5, 0.4101], ["C", 0.1667, 0.8333, 0.4101], ["C", 0.0, 0.0, 0.4101], ["C", 0.1667, 0.3333, 0.4101], ["C", 0.3333, 0.6667, 0.4101], ["C", 0.3333, 0.1667, 0.4101], ["C", 0.5, 0.5, 0.4101], ["C", 0.6667, 0.8333, 0.4101], ["C", 0.5, 1.0, 0.4101], ["C", 0.6667, 0.3333, 0.4101], ["C", 0.8333, 0.6667, 0.4101], ["C", 0.8333, 0.1667, 0.4101], ["Si", 1.0, 0.5, 0.3697], ["Si", 0.1667, 0.8333, 0.3697], ["Si", 0.0, 0.0, 0.3697], ["Si", 0.1667, 0.3333, 0.3697], ["Si", 0.3333, 0.6667, 0.3697], ["Si", 0.3333, 0.1667, 0.3697], ["Si", 0.5, 0.5, 0.3697], ["Si", 0.6667, 0.8333, 0.3697], ["Si", 0.5, 1.0, 0.3697], ["Si", 0.6667, 0.3333, 0.3697], ["Si", 0.8333, 0.6667, 0.3697], ["Si", 0.8333, 0.1667, 0.3697], ["C", 0.1667, 0.6667, 0.3563], ["C", 0.3333, 0.0, 0.3563], ["C", 0.1667, 0.1667, 0.3563], ["C", 0.3333, 0.5, 0.3563], ["C", 0.5, 0.8333, 0.3563], ["C", 0.5, 0.3333, 0.3563], ["C", 0.6667, 0.6667, 0.3563], ["C", 0.8333, 0.0, 0.3563], ["C", 0.6667, 0.1667, 0.3563], ["C", 0.8333, 0.5, 0.3563], ["C", 0.0, 0.8333, 0.3563], ["C", 0.0, 0.3333, 0.3563], ["H", 0.1667, 0.6667, 0.3335], ["H", 0.3333, 0.0, 0.3335], ["H", 0.1667, 0.1667, 0.3335], ["H", 0.3333, 0.5, 0.3335], ["H", 0.5, 0.8333, 0.3335], ["H", 0.5, 0.3333, 0.3335], ["H", 0.6667, 0.6667, 0.3335], ["H", 0.8333, 0.0, 0.3335], ["H", 0.6667, 0.1667, 0.3335], ["H", 0.8333, 0.5, 0.3335], ["H", 0.0, 0.8333, 0.3335], ["H", 0.0, 0.3333, 0.3335], ["Si", 0.0021, 0.5072, 0.001], ["Si", 0.1683, 0.8356, 0.0005], ["Si", 0.9963, 0.9991, 0.9983], ["Si", 0.1632, 0.3356, 0.0021], ["Si", 0.3358, 0.6728, 0.9996], ["Si", 0.3313, 0.1695, 0.0014], ["Si", 0.4984, 0.5026, 0.0015], ["Si", 0.6711, 0.8347, 0.9986], ["Si", 0.5011, 0.0022, 0.9994], ["Si", 0.666, 0.3397, 0.9986], ["Si", 0.8371, 0.6701, 0.9999], ["Si", 0.8358, 0.1724, 0.0003], ["C", 0.17, 0.6712, 0.0143], ["C", 0.3347, 0.0033, 0.0131], ["C", 0.1628, 0.1669, 0.0136], ["C", 0.3319, 0.5034, 0.0137], ["C", 0.5044, 0.837, 0.0129], ["C", 0.4996, 0.3357, 0.0138], ["C", 0.668, 0.6677, 0.0131], ["C", 0.8332, 0.003, 0.0131], ["C", 0.6667, 0.1715, 0.012], ["C", 0.8324, 0.502, 0.0135], ["C", 0.0019, 0.8368, 0.0135], ["C", 0.9999, 0.3386, 0.0143], ["Si", 0.1674, 0.6675, 0.0539], ["Si", 0.3335, 0.0002, 0.0536], ["Si", 0.1653, 0.1659, 0.0538], ["Si", 0.333, 0.5009, 0.0539], ["Si", 0.5012, 0.8341, 0.0533], ["Si", 0.5004, 0.3338, 0.0539], ["Si", 0.6672, 0.6671, 0.0535], ["Si", 0.8332, 0.0002, 0.0533], ["Si", 0.6665, 0.1675, 0.0531], ["Si", 0.8328, 0.5002, 0.0536], ["Si", 0.0003, 0.8341, 0.0535], ["Si", 0.9999, 0.3342, 0.0541], ["C", 0.1667, 0.5, 0.067], ["C", 0.3333, 0.8333, 0.067], ["C", 0.1667, 1.0, 0.067], ["C", 0.3333, 0.3333, 0.067], ["C", 0.5, 0.6667, 0.067], ["C", 0.5, 0.1667, 0.067], ["C", 0.6667, 0.5, 0.067], ["C", 0.8333, 0.8333, 0.067], ["C", 0.6667, 1.0, 0.067], ["C", 0.8333, 0.3333, 0.067], ["C", 0.0, 0.6667, 0.067], ["C", 0.0, 0.1667, 0.067], ["Si", 0.1667, 0.5, 0.1074], ["Si", 0.3333, 0.8333, 0.1074], ["Si", 0.1667, 1.0, 0.1074], ["Si", 0.3333, 0.3333, 0.1074], ["Si", 0.5, 0.6667, 0.1074], ["Si", 0.5, 0.1667, 0.1074], ["Si", 0.6667, 0.5, 0.1074], ["Si", 0.8333, 0.8333, 0.1074], ["Si", 0.6667, 1.0, 0.1074], ["Si", 0.8333, 0.3333, 0.1074], ["Si", 0.0, 0.6667, 0.1074], ["Si", 0.0, 0.1667, 0.1074], ["C", 0.1667, 0.6667, 0.1209], ["C", 0.3333, 0.0, 0.1209], ["C", 0.1667, 0.1667, 0.1209], ["C", 0.3333, 0.5, 0.1209], ["C", 0.5, 0.8333, 0.1209], ["C", 0.5, 0.3333, 0.1209], ["C", 0.6667, 0.6667, 0.1209], ["C", 0.8333, 0.0, 0.1209], ["C", 0.6667, 0.1667, 0.1209], ["C", 0.8333, 0.5, 0.1209], ["C", 0.0, 0.8333, 0.1209], ["C", 0.0, 0.3333, 0.1209], ["Si", 0.1667, 0.6667, 0.1611], ["Si", 0.3333, 0.0, 0.1611], ["Si", 0.1667, 0.1667, 0.1611], ["Si", 0.3333, 0.5, 0.1611], ["Si", 0.5, 0.8333, 0.1611], ["Si", 0.5, 0.3333, 0.1611], ["Si", 0.6667, 0.6667, 0.1611], ["Si", 0.8333, 0.0, 0.1611], ["Si", 0.6667, 0.1667, 0.1611], ["Si", 0.8333, 0.5, 0.1611], ["Si", 0.0, 0.8333, 0.1611], ["Si", 0.0, 0.3333, 0.1611], ["C", 1.0, 0.5, 0.1744], ["C", 0.1667, 0.8333, 0.1744], ["C", 0.0, 0.0, 0.1744], ["C", 0.1667, 0.3333, 0.1744], ["C", 0.3333, 0.6667, 0.1744], ["C", 0.3333, 0.1667, 0.1744], ["C", 0.5, 0.5, 0.1744], ["C", 0.6667, 0.8333, 0.1744], ["C", 0.5, 1.0, 0.1744], ["C", 0.6667, 0.3333, 0.1744], ["C", 0.8333, 0.6667, 0.1744], ["C", 0.8333, 0.1667, 0.1744], ["Si", 1.0, 0.5, 0.2148], ["Si", 0.1667, 0.8333, 0.2148], ["Si", 0.0, 0.0, 0.2148], ["Si", 0.1667, 0.3333, 0.2148], ["Si", 0.3333, 0.6667, 0.2148], ["Si", 0.3333, 0.1667, 0.2148], ["Si", 0.5, 0.5, 0.2148], ["Si", 0.6667, 0.8333, 0.2148], ["Si", 0.5, 1.0, 0.2148], ["Si", 0.6667, 0.3333, 0.2148], ["Si", 0.8333, 0.6667, 0.2148], ["Si", 0.8333, 0.1667, 0.2148], ["C", 0.1667, 0.6667, 0.2283], ["C", 0.3333, 0.0, 0.2283], ["C", 0.1667, 0.1667, 0.2283], ["C", 0.3333, 0.5, 0.2283], ["C", 0.5, 0.8333, 0.2283], ["C", 0.5, 0.3333, 0.2283], ["C", 0.6667, 0.6667, 0.2283], ["C", 0.8333, 0.0, 0.2283], ["C", 0.6667, 0.1667, 0.2283], ["C", 0.8333, 0.5, 0.2283], ["C", 0.0, 0.8333, 0.2283], ["C", 0.0, 0.3333, 0.2283], ["H", 0.1667, 0.6667, 0.2511], ["H", 0.3333, 0.0, 0.2511], ["H", 0.1667, 0.1667, 0.2511], ["H", 0.3333, 0.5, 0.2511], ["H", 0.5, 0.8333, 0.2511], ["H", 0.5, 0.3333, 0.2511], ["H", 0.6667, 0.6667, 0.2511], ["H", 0.8333, 0.0, 0.2511], ["H", 0.6667, 0.1667, 0.2511], ["H", 0.8333, 0.5, 0.2511], ["H", 0.0, 0.8333, 0.2511], ["H", 0.0, 0.3333, 0.2511], ["O", 0.4566, 0.3929, 0.8529], ["O", 0.1626, 0.206, 0.9187], ["Nb", 0.8374, 0.3514, 0.8861], ["Nb", 0.4933, 0.3225, 0.6478], ["O", 0.7603, 0.2601, 0.847], ["Nb", 0.9909, 0.2163, 0.9357], ["O", 0.1581, 0.3302, 0.9664], ["O", 0.9838, 0.8085, 0.9211], ["O", 0.6781, 0.6163, 0.925], ["O", 0.5454, 0.2556, 0.8068], ["O", 0.7769, 0.2561, 0.7891], ["O", 0.9288, 0.8169, 0.6606], ["O", 0.2307, 0.2048, 0.8102], ["O", 0.8306, 0.2091, 0.6173], ["Ta", 0.6269, 0.6303, 0.7017], ["O", 0.8598, 0.1965, 0.9661], ["O", 0.3392, 0.345, 0.6635], ["O", 0.2487, 0.543, 0.6754], ["O", 0.4455, 0.5901, 0.7177], ["O", 0.0761, 0.4593, 0.7834], ["O", 0.8232, 0.353, 0.7218], ["Nb", 0.6676, 0.4438, 0.9265], ["O", 0.2911, 0.6938, 0.7524], ["Nb", 0.9898, 0.7476, 0.8366], ["Nb", 0.3957, 0.8433, 0.9361], ["O", 0.8709, 0.5057, 0.919], ["O", 0.4497, 0.3228, 0.9153], ["O", 0.7561, 0.8246, 0.8939], ["Nb", 0.2458, 0.5704, 0.7173], ["O", 0.851, 0.678, 0.8029], ["Nb", 0.033, 0.6785, 0.9388], ["O", 0.3249, 0.1873, 0.9667], ["O", 0.6087, 0.5009, 0.674], ["O", 0.4923, 0.9919, 0.9646], ["O", 0.6521, 0.3306, 0.6198], ["Ta", 0.8169, 0.9195, 0.649], ["Ta", 0.8991, 0.5454, 0.7123], ["O", 0.3365, 0.6453, 0.6196], ["O", 0.69, 0.824, 0.9643], ["O", 0.0833, 0.8289, 0.7645], ["O", 0.9787, 0.0161, 0.6212], ["O", 0.1698, 0.3535, 0.8609], ["Nb", 0.3267, 0.335, 0.9439], ["Nb", 0.3548, 0.8959, 0.8691], ["O", 0.5539, 0.2142, 0.6681], ["N", 0.7816, 0.6381, 0.7261], ["Nb", 0.6696, 0.1463, 0.6434], ["O", 0.1686, 0.8475, 0.8606], ["Nb", 0.91, 0.3483, 0.7605], ["O", 0.8946, 0.5462, 0.6721], ["O", 0.7381, 0.1605, 0.9005], ["O", 0.1708, 0.826, 0.9654], ["Ta", 0.8235, 0.8305, 0.9341], ["Ta", 0.0484, 0.1241, 0.8407], ["Nb", 0.8033, 0.029, 0.7799], ["O", 0.8993, 0.0917, 0.8645], ["Ta", 0.965, 0.6829, 0.641], ["N", 0.9282, 0.5536, 0.7596], ["Nb", 0.1287, 0.6589, 0.7754], ["N", 0.539, 0.857, 0.9141], ["O", 0.8553, 0.6808, 0.9652], ["O", 0.6294, 0.9862, 0.7994], ["O", 0.9816, 0.9904, 0.9638], ["O", 0.8564, 0.0285, 0.9222], ["O", 0.1407, 0.8218, 0.6213], ["O", 0.4201, 0.0624, 0.8404], ["O", 0.1572, 0.3452, 0.6194], ["O", 0.8697, 0.6351, 0.8615], ["Nb", 0.1806, 0.5202, 0.8866], ["O", 0.658, 0.3552, 0.9636], ["O", 0.6654, 0.3633, 0.8898], ["O", 0.5791, 0.9731, 0.8568], ["O", 0.8587, 0.1448, 0.7484], ["O", 0.697, 0.8031, 0.6842], ["O", 0.3481, 0.6906, 0.9651], ["O", 0.357, 0.9581, 0.9056], ["O", 0.2239, 0.1426, 0.8629], ["O", 0.9922, 0.5316, 0.6197], ["O", 0.1851, 0.6745, 0.9177], ["O", 0.3565, 0.1867, 0.6206], ["Nb", 0.3154, 0.3373, 0.8831], ["Ta", 0.3029, 0.4808, 0.6425], ["N", 0.5268, 0.0129, 0.6219], ["O", 0.8127, 0.6457, 0.6169], ["O", 0.011, 0.4872, 0.8659], ["Ta", 0.7044, 0.9696, 0.8884], ["Nb", 0.6249, 0.1388, 0.8223], ["Nb", 0.3855, 0.2264, 0.8296], ["O", 0.8045, 0.8621, 0.7685], ["O", 0.1291, 0.7063, 0.8132], ["O", 0.9502, 0.1299, 0.806], ["N", 0.0095, 0.363, 0.9122], ["Nb", 0.8856, 0.7278, 0.7648], ["O", 0.3161, 0.7012, 0.868], ["O", 0.0083, 0.5301, 0.9669], ["O", 0.477, 0.4876, 0.6199], ["O", 0.1042, 0.6401, 0.7112], ["O", 0.1124, 0.4033, 0.7312], ["O", 0.4727, 0.4861, 0.9667], ["N", 0.3164, 0.4787, 0.9086], ["N", 0.6817, 0.8289, 0.6218], ["O", 0.9906, 0.9308, 0.8353], ["O", 0.7613, 0.0573, 0.6637]]}, "structure_after_r2scan": {"lattice_angstrom": [[9.228, 5.328, 0.0], [-9.228, 5.328, 0.0], [0.0, 0.0, 46.879]], "sites_fractional": [["Si", 0.9995, 0.5037, 0.5847], ["Si", 0.165, 0.8332, 0.5851], ["Si", 0.9953, 0.0029, 0.5864], ["Si", 0.1643, 0.3343, 0.5841], ["Si", 0.3349, 0.666, 0.5843], ["Si", 0.3357, 0.1682, 0.5853], ["Si", 0.4984, 0.4996, 0.5835], ["Si", 0.6682, 0.832, 0.5858], ["Si", 0.5027, 0.999, 0.5851], ["Si", 0.6657, 0.333, 0.5838], ["Si", 0.8294, 0.6625, 0.5825], ["Si", 0.8322, 0.1725, 0.5835], ["C", 0.1686, 0.6688, 0.5715], ["C", 0.3331, 0.9997, 0.5726], ["C", 0.1662, 0.1666, 0.5728], ["C", 0.332, 0.4987, 0.5705], ["C", 0.5009, 0.832, 0.5717], ["C", 0.4997, 0.3341, 0.5709], ["C", 0.6645, 0.6652, 0.5708], ["C", 0.8316, 0.0026, 0.5716], ["C", 0.6643, 0.1671, 0.5702], ["C", 0.8319, 0.4977, 0.5701], ["C", 0.9981, 0.8352, 0.572], ["C", 0.0011, 0.337, 0.5711], ["Si", 0.1672, 0.6671, 0.5312], ["Si", 0.3333, 0.9997, 0.5315], ["Si", 0.1664, 0.1663, 0.5315], ["Si", 0.333, 0.4996, 0.5306], ["Si", 0.5005, 0.8332, 0.5313], ["Si", 0.5, 0.3334, 0.5308], ["Si", 0.6659, 0.6663, 0.5307], ["Si", 0.8327, 0.0001, 0.5313], ["Si", 0.666, 0.1665, 0.5306], ["Si", 0.8329, 0.4989, 0.5305], ["Si", 0.9998, 0.8342, 0.5313], ["Si", 0.0004, 0.3343, 0.5309], ["C", 0.1667, 0.5, 0.5176], ["C", 0.3333, 0.8333, 0.5176], ["C", 0.1667, 1.0, 0.5176], ["C", 0.3333, 0.3333, 0.5176], ["C", 0.5, 0.6667, 0.5176], ["C", 0.5, 0.1667, 0.5176], ["C", 0.6667, 0.5, 0.5176], ["C", 0.8333, 0.8333, 0.5176], ["C", 0.6667, 1.0, 0.5176], ["C", 0.8333, 0.3333, 0.5176], ["C", 0.0, 0.6667, 0.5176], ["C", 0.0, 0.1667, 0.5176], ["Si", 0.1667, 0.5, 0.4772], ["Si", 0.3333, 0.8333, 0.4772], ["Si", 0.1667, 1.0, 0.4772], ["Si", 0.3333, 0.3333, 0.4772], ["Si", 0.5, 0.6667, 0.4772], ["Si", 0.5, 0.1667, 0.4772], ["Si", 0.6667, 0.5, 0.4772], ["Si", 0.8333, 0.8333, 0.4772], ["Si", 0.6667, 1.0, 0.4772], ["Si", 0.8333, 0.3333, 0.4772], ["Si", 0.0, 0.6667, 0.4772], ["Si", 0.0, 0.1667, 0.4772], ["C", 0.1667, 0.6667, 0.4637], ["C", 0.3333, 0.0, 0.4637], ["C", 0.1667, 0.1667, 0.4637], ["C", 0.3333, 0.5, 0.4637], ["C", 0.5, 0.8333, 0.4637], ["C", 0.5, 0.3333, 0.4637], ["C", 0.6667, 0.6667, 0.4637], ["C", 0.8333, 0.0, 0.4637], ["C", 0.6667, 0.1667, 0.4637], ["C", 0.8333, 0.5, 0.4637], ["C", 0.0, 0.8333, 0.4637], ["C", 0.0, 0.3333, 0.4637], ["Si", 0.1667, 0.6667, 0.4234], ["Si", 0.3333, 0.0, 0.4234], ["Si", 0.1667, 0.1667, 0.4234], ["Si", 0.3333, 0.5, 0.4234], ["Si", 0.5, 0.8333, 0.4234], ["Si", 0.5, 0.3333, 0.4234], ["Si", 0.6667, 0.6667, 0.4234], ["Si", 0.8333, 0.0, 0.4234], ["Si", 0.6667, 0.1667, 0.4234], ["Si", 0.8333, 0.5, 0.4234], ["Si", 0.0, 0.8333, 0.4234], ["Si", 0.0, 0.3333, 0.4234], ["C", 1.0, 0.5, 0.4101], ["C", 0.1667, 0.8333, 0.4101], ["C", 0.0, 0.0, 0.4101], ["C", 0.1667, 0.3333, 0.4101], ["C", 0.3333, 0.6667, 0.4101], ["C", 0.3333, 0.1667, 0.4101], ["C", 0.5, 0.5, 0.4101], ["C", 0.6667, 0.8333, 0.4101], ["C", 0.5, 1.0, 0.4101], ["C", 0.6667, 0.3333, 0.4101], ["C", 0.8333, 0.6667, 0.4101], ["C", 0.8333, 0.1667, 0.4101], ["Si", 1.0, 0.5, 0.3697], ["Si", 0.1667, 0.8333, 0.3697], ["Si", 0.0, 0.0, 0.3697], ["Si", 0.1667, 0.3333, 0.3697], ["Si", 0.3333, 0.6667, 0.3697], ["Si", 0.3333, 0.1667, 0.3697], ["Si", 0.5, 0.5, 0.3697], ["Si", 0.6667, 0.8333, 0.3697], ["Si", 0.5, 1.0, 0.3697], ["Si", 0.6667, 0.3333, 0.3697], ["Si", 0.8333, 0.6667, 0.3697], ["Si", 0.8333, 0.1667, 0.3697], ["C", 0.1667, 0.6667, 0.3563], ["C", 0.3333, 0.0, 0.3563], ["C", 0.1667, 0.1667, 0.3563], ["C", 0.3333, 0.5, 0.3563], ["C", 0.5, 0.8333, 0.3563], ["C", 0.5, 0.3333, 0.3563], ["C", 0.6667, 0.6667, 0.3563], ["C", 0.8333, 0.0, 0.3563], ["C", 0.6667, 0.1667, 0.3563], ["C", 0.8333, 0.5, 0.3563], ["C", 0.0, 0.8333, 0.3563], ["C", 0.0, 0.3333, 0.3563], ["H", 0.1667, 0.6667, 0.3335], ["H", 0.3333, 0.0, 0.3335], ["H", 0.1667, 0.1667, 0.3335], ["H", 0.3333, 0.5, 0.3335], ["H", 0.5, 0.8333, 0.3335], ["H", 0.5, 0.3333, 0.3335], ["H", 0.6667, 0.6667, 0.3335], ["H", 0.8333, 0.0, 0.3335], ["H", 0.6667, 0.1667, 0.3335], ["H", 0.8333, 0.5, 0.3335], ["H", 0.0, 0.8333, 0.3335], ["H", 0.0, 0.3333, 0.3335], ["Si", 0.0005, 0.5022, 0.0015], ["Si", 0.1679, 0.8317, 0.0001], ["Si", 0.9959, 0.9955, 0.9987], ["Si", 0.1639, 0.3314, 0.0011], ["Si", 0.3354, 0.6703, 0.9994], ["Si", 0.331, 0.1661, 0.001], ["Si", 0.4965, 0.4973, 0.0009], ["Si", 0.6689, 0.83, 0.9992], ["Si", 0.5015, 0.0005, 0.9999], ["Si", 0.6663, 0.3344, 0.9992], ["Si", 0.8373, 0.6664, 0.001], ["Si", 0.8349, 0.1667, 0.0002], ["C", 0.1689, 0.6675, 0.014], ["C", 0.3338, 0.9999, 0.0128], ["C", 0.163, 0.1639, 0.0134], ["C", 0.3313, 0.5007, 0.0131], ["C", 0.5036, 0.8343, 0.0129], ["C", 0.4997, 0.3323, 0.0135], ["C", 0.6667, 0.6633, 0.0129], ["C", 0.8321, 0.9985, 0.0132], ["C", 0.6676, 0.168, 0.0123], ["C", 0.8319, 0.4983, 0.0138], ["C", 0.0024, 0.834, 0.0135], ["C", 0.9999, 0.3342, 0.0136], ["Si", 0.1673, 0.6669, 0.0539], ["Si", 0.3331, 0.9996, 0.0536], ["Si", 0.1653, 0.1655, 0.0537], ["Si", 0.3326, 0.5003, 0.0537], ["Si", 0.501, 0.8336, 0.0534], ["Si", 0.5003, 0.3332, 0.0538], ["Si", 0.6666, 0.6659, 0.0536], ["Si", 0.8328, 0.9995, 0.0534], ["Si", 0.6668, 0.1668, 0.0533], ["Si", 0.8326, 0.4995, 0.0539], ["Si", 0.0008, 0.8338, 0.0537], ["Si", 0.0001, 0.3334, 0.0539], ["C", 0.1667, 0.5, 0.067], ["C", 0.3333, 0.8333, 0.067], ["C", 0.1667, 1.0, 0.067], ["C", 0.3333, 0.3333, 0.067], ["C", 0.5, 0.6667, 0.067], ["C", 0.5, 0.1667, 0.067], ["C", 0.6667, 0.5, 0.067], ["C", 0.8333, 0.8333, 0.067], ["C", 0.6667, 1.0, 0.067], ["C", 0.8333, 0.3333, 0.067], ["C", 0.0, 0.6667, 0.067], ["C", 0.0, 0.1667, 0.067], ["Si", 0.1667, 0.5, 0.1074], ["Si", 0.3333, 0.8333, 0.1074], ["Si", 0.1667, 1.0, 0.1074], ["Si", 0.3333, 0.3333, 0.1074], ["Si", 0.5, 0.6667, 0.1074], ["Si", 0.5, 0.1667, 0.1074], ["Si", 0.6667, 0.5, 0.1074], ["Si", 0.8333, 0.8333, 0.1074], ["Si", 0.6667, 1.0, 0.1074], ["Si", 0.8333, 0.3333, 0.1074], ["Si", 0.0, 0.6667, 0.1074], ["Si", 0.0, 0.1667, 0.1074], ["C", 0.1667, 0.6667, 0.1209], ["C", 0.3333, 0.0, 0.1209], ["C", 0.1667, 0.1667, 0.1209], ["C", 0.3333, 0.5, 0.1209], ["C", 0.5, 0.8333, 0.1209], ["C", 0.5, 0.3333, 0.1209], ["C", 0.6667, 0.6667, 0.1209], ["C", 0.8333, 0.0, 0.1209], ["C", 0.6667, 0.1667, 0.1209], ["C", 0.8333, 0.5, 0.1209], ["C", 0.0, 0.8333, 0.1209], ["C", 0.0, 0.3333, 0.1209], ["Si", 0.1667, 0.6667, 0.1611], ["Si", 0.3333, 0.0, 0.1611], ["Si", 0.1667, 0.1667, 0.1611], ["Si", 0.3333, 0.5, 0.1611], ["Si", 0.5, 0.8333, 0.1611], ["Si", 0.5, 0.3333, 0.1611], ["Si", 0.6667, 0.6667, 0.1611], ["Si", 0.8333, 0.0, 0.1611], ["Si", 0.6667, 0.1667, 0.1611], ["Si", 0.8333, 0.5, 0.1611], ["Si", 0.0, 0.8333, 0.1611], ["Si", 0.0, 0.3333, 0.1611], ["C", 1.0, 0.5, 0.1744], ["C", 0.1667, 0.8333, 0.1744], ["C", 0.0, 0.0, 0.1744], ["C", 0.1667, 0.3333, 0.1744], ["C", 0.3333, 0.6667, 0.1744], ["C", 0.3333, 0.1667, 0.1744], ["C", 0.5, 0.5, 0.1744], ["C", 0.6667, 0.8333, 0.1744], ["C", 0.5, 1.0, 0.1744], ["C", 0.6667, 0.3333, 0.1744], ["C", 0.8333, 0.6667, 0.1744], ["C", 0.8333, 0.1667, 0.1744], ["Si", 1.0, 0.5, 0.2148], ["Si", 0.1667, 0.8333, 0.2148], ["Si", 0.0, 0.0, 0.2148], ["Si", 0.1667, 0.3333, 0.2148], ["Si", 0.3333, 0.6667, 0.2148], ["Si", 0.3333, 0.1667, 0.2148], ["Si", 0.5, 0.5, 0.2148], ["Si", 0.6667, 0.8333, 0.2148], ["Si", 0.5, 1.0, 0.2148], ["Si", 0.6667, 0.3333, 0.2148], ["Si", 0.8333, 0.6667, 0.2148], ["Si", 0.8333, 0.1667, 0.2148], ["C", 0.1667, 0.6667, 0.2283], ["C", 0.3333, 0.0, 0.2283], ["C", 0.1667, 0.1667, 0.2283], ["C", 0.3333, 0.5, 0.2283], ["C", 0.5, 0.8333, 0.2283], ["C", 0.5, 0.3333, 0.2283], ["C", 0.6667, 0.6667, 0.2283], ["C", 0.8333, 0.0, 0.2283], ["C", 0.6667, 0.1667, 0.2283], ["C", 0.8333, 0.5, 0.2283], ["C", 0.0, 0.8333, 0.2283], ["C", 0.0, 0.3333, 0.2283], ["H", 0.1667, 0.6667, 0.2511], ["H", 0.3333, 0.0, 0.2511], ["H", 0.1667, 0.1667, 0.2511], ["H", 0.3333, 0.5, 0.2511], ["H", 0.5, 0.8333, 0.2511], ["H", 0.5, 0.3333, 0.2511], ["H", 0.6667, 0.6667, 0.2511], ["H", 0.8333, 0.0, 0.2511], ["H", 0.6667, 0.1667, 0.2511], ["H", 0.8333, 0.5, 0.2511], ["H", 0.0, 0.8333, 0.2511], ["H", 0.0, 0.3333, 0.2511], ["O", 0.4265, 0.3345, 0.8525], ["O", 0.1582, 0.1774, 0.9194], ["Nb", 0.8548, 0.3418, 0.8834], ["Nb", 0.5002, 0.3146, 0.6472], ["O", 0.7726, 0.2296, 0.8454], ["Nb", 0.9877, 0.1899, 0.9366], ["O", 0.1588, 0.3192, 0.9652], ["O", 0.9734, 0.7903, 0.92], ["O", 0.6847, 0.5809, 0.9269], ["O", 0.5331, 0.199, 0.8074], ["O", 0.7623, 0.2109, 0.7896], ["O", 0.9383, 0.8105, 0.6602], ["O", 0.2145, 0.1179, 0.8109], ["O", 0.8315, 0.2034, 0.6175], ["Ta", 0.6687, 0.6193, 0.6996], ["O", 0.8546, 0.1781, 0.9654], ["O", 0.36, 0.3535, 0.6639], ["O", 0.2881, 0.5591, 0.6765], ["O", 0.4936, 0.5658, 0.7188], ["O", 0.0682, 0.3827, 0.7725], ["O", 0.8381, 0.3093, 0.7174], ["Nb", 0.6608, 0.4035, 0.9253], ["O", 0.3142, 0.6348, 0.7567], ["Nb", 0.002, 0.6652, 0.837], ["Nb", 0.3866, 0.8501, 0.9377], ["O", 0.8764, 0.4898, 0.9174], ["O", 0.4492, 0.2956, 0.9158], ["O", 0.7085, 0.7784, 0.9004], ["Nb", 0.2965, 0.5376, 0.7178], ["O", 0.8664, 0.6257, 0.804], ["Nb", 0.0187, 0.6627, 0.9396], ["O", 0.3254, 0.179, 0.9662], ["O", 0.6446, 0.4958, 0.6701], ["O", 0.497, 0.9974, 0.9648], ["O", 0.6549, 0.3263, 0.6194], ["Ta", 0.8226, 0.9124, 0.6487], ["Ta", 0.9242, 0.5101, 0.7122], ["O", 0.3411, 0.646, 0.6191], ["O", 0.6822, 0.8125, 0.9645], ["O", 0.0937, 0.7682, 0.7637], ["O", 0.9822, 0.0138, 0.6211], ["O", 0.1292, 0.2517, 0.857], ["Nb", 0.3315, 0.3258, 0.9421], ["Nb", 0.3721, 0.8654, 0.8736], ["O", 0.5519, 0.1999, 0.6677], ["N", 0.8185, 0.6148, 0.7235], ["Nb", 0.6707, 0.1355, 0.6435], ["O", 0.1802, 0.7799, 0.8583], ["Nb", 0.8806, 0.2907, 0.7587], ["O", 0.9597, 0.5629, 0.6739], ["O", 0.76, 0.1437, 0.8966], ["O", 0.1697, 0.8188, 0.9646], ["Ta", 0.8119, 0.8053, 0.9359], ["Ta", 0.0379, 0.0354, 0.8406], ["Nb", 0.7964, 0.9606, 0.7797], ["O", 0.8747, 0.9994, 0.8619], ["Ta", 0.982, 0.6827, 0.6407], ["N", 0.9093, 0.4919, 0.7595], ["Nb", 0.133, 0.5934, 0.7704], ["N", 0.515, 0.8642, 0.9103], ["O", 0.8611, 0.6787, 0.9661], ["O", 0.6336, 0.9418, 0.7998], ["O", 0.9783, 0.9839, 0.9641], ["O", 0.8609, 0.0032, 0.9206], ["O", 0.1491, 0.8227, 0.6205], ["O", 0.4304, 0.023, 0.8443], ["O", 0.1678, 0.3477, 0.6199], ["O", 0.87, 0.5308, 0.8599], ["Nb", 0.1906, 0.5185, 0.894], ["O", 0.6628, 0.3401, 0.9638], ["O", 0.6665, 0.3193, 0.8898], ["O", 0.5872, 0.937, 0.8554], ["O", 0.8432, 0.086, 0.7498], ["O", 0.7164, 0.7939, 0.6847], ["O", 0.3478, 0.691, 0.9648], ["O", 0.3147, 0.9257, 0.9069], ["O", 0.2184, 0.0732, 0.8645], ["O", 0.9973, 0.5282, 0.6189], ["O", 0.1802, 0.6566, 0.9201], ["O", 0.3589, 0.1844, 0.6202], ["Nb", 0.273, 0.2735, 0.8805], ["Ta", 0.3198, 0.4862, 0.6417], ["N", 0.5289, 0.0083, 0.6214], ["O", 0.8245, 0.6436, 0.6172], ["O", 0.0524, 0.4614, 0.8648], ["Ta", 0.7082, 0.9481, 0.8876], ["Nb", 0.6308, 0.0974, 0.8228], ["Nb", 0.376, 0.1663, 0.8311], ["O", 0.798, 0.796, 0.7672], ["O", 0.1192, 0.6219, 0.8092], ["O", 0.9455, 0.0492, 0.8056], ["N", 0.0107, 0.3403, 0.9127], ["Nb", 0.8961, 0.6747, 0.7655], ["O", 0.3397, 0.6743, 0.8713], ["O", 0.9995, 0.519, 0.9671], ["O", 0.4843, 0.489, 0.6194], ["O", 0.122, 0.5859, 0.7222], ["O", 0.1885, 0.3571, 0.7233], ["O", 0.4675, 0.4764, 0.966], ["N", 0.3126, 0.4399, 0.9049], ["N", 0.686, 0.8232, 0.6217], ["O", 0.9906, 0.8441, 0.838], ["O", 0.759, 0.0427, 0.6636]]}, "definitions": "The barrier for holes is the channel's valence edge less the insulator's, and that for electrons is the insulator's conduction edge less the channel's. By our own rule, the glass's valence edge passes over one filled level for every 20 anions, which in oxides usually puts it 0.2 to 0.7 eV under the highest, and with nitrogen can put it further. Its conduction edge passes over up to as many empty levels that are spread over fewer than ten atoms.", "run_times": ["r²SCAN and HSE06 on the channel's crystal (8 atoms): 8 s on 16 vCPUs (Intel Xeon).", "melt, quench and vibrations of the glass with PET-MAD, 6 runs (101 atoms): 1,889 to 2,760 s each on 4 vCPUs (AMD EPYC).", "r²SCAN relaxation of the glass in the DFT code, 6 runs (101 atoms): 226 to 754 s each on 16 vCPUs (Intel Xeon).", "levels of the glass in the DFT code, once with HSE06 and twice with dielectric-dependent PBE0, 6 runs (101 atoms): 436 to 620 s each on 16 vCPUs (Intel Xeon).", "melt and quench of the insulator on the channel with PET-MAD, 10 runs (271 atoms): 538 to 1,910 s each on 16 vCPUs (AMD EPYC, Intel Xeon).", "r²SCAN relaxation of the stack in the DFT code, 10 runs (367 atoms): 286 to 766 s each on 16 vCPUs (Intel Xeon)."]}